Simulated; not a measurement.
{"formula": "RbNa2Au3As2", "space_group": "R-3m", "property": "lattice thermal conductivity", "of": {"temperature_K": 600}, "method": {"name": "the phonons' Boltzmann equation with three-phonon, four-phonon and isotope scattering, and wave-like tunnelling between branches, on forces from r²SCAN+rVV10", "program": "The DFT code, phono3py 4.13 and FourPhonon 1.3, with our own scripts for the force constants", "known_error": "In our tests near 300 K, some in PBEsol, crystals that were too anharmonic for this method or had imaginary modes came out at 0.3 to 4 times the measured value."}, "notes": ["The crystal is taken as perfectly ordered, and any mixing of its elements on one kind of site, as in a solid solution, would usually lower the conductivity, and greatly if their masses differ widely.", "Wavevectors q are in the reciprocal axes of the conventional cell.", "The values leave out spin–orbit coupling.", "The remaining notes are on the crystal's structure and ground state.", "The ground state's two gaps alone don't show whether spin–orbit coupling has inverted the bands.", "With spin–orbit coupling a gap in r²SCAN+rVV10 is usually too narrow, unless the bands are inverted, so it needn't be nearer the real one than the gap without."], "caution": "Some of these results are doubtful; see the notes after them.", "values": {"conductivity_W_per_m_K": null}, "structure": {"cell": {"a": 5.815, "c": 19.708}, "sites": [["Rb", "3a", 0, 0, 0], ["Na", "6c", 0, 0, 0.417], ["Au", "9d", 0.5, 0, 0.5], ["As", "6c", 0, 0, 0.2623]], "relaxed_in": "r²SCAN+rVV10", "starting_structure": "a calculated one, made by putting other elements into a structure from the Materials Project or the Crystallography Open Database and relaxing it with the learned potential PET-OMat"}, "ground_state": {"method": "r²SCAN+rVV10", "program": "dft", "energy_above_hull_meV_per_atom": 0, "magnetic_order": "none"}, "notes_on_the_results": {"notes": ["The conductivity isn't settled, since in displacements as large as thermal motion's at 600 K the cubic forces are 35.8% of the harmonic ones, and we trust force constants of the lattice at rest only up to 30%. The fitted force constants give no imaginary phonon.", "Its phonons' widths are on average 15.5% of their frequencies, counting none as over 100%, where we trust this perturbation theory only up to 8%. Without four-phonon scattering, whose calculated rates are unsure once they are so high, the mean width would be 9.2%. The solution itself came to 0.35 W/(m K), as a mean over directions. That and the figures below may be far off, and count as no values. In our tests, crystals that were too anharmonic mostly came out at 0.4 to 0.9 times their measured conductivities, but CuI at 4 times. The force constants were fitted to the forces in 108 randomly displaced supercells, with Born charges found by perturbation theory with r²SCAN.", "By direction, the solution came to 0.35 W/(m K) in the plane of a and b, and 0.34 along c.", "The heat capacity is 1.71 MJ/(m³ K). In displacements as large as classical thermal motion's, the cubic forces are 36% of the harmonic ones. The strongest bonds set that figure, which says little of a loosely held atom. Over all the modes, most of which carry little heat, the phonons' widths are on average 15.5% of their frequencies, and would be 9.2% without four-phonon scattering. Four-phonon collisions make 31% of the scattering of those that carry the heat.", "Half of the heat is carried by phonons below 25 cm⁻¹, and nine tenths below 77, in a spectrum that reaches 246 and whose widest gap runs from 184 to 221. Half is carried by free paths of over 3.4 nm, in modes that hold 1.1% of the heat capacity. Half is carried by phonons that are faster than 1.3 km/s, and half by those that live longer than 2.6 ps. These medians follow whichever modes still carry the heat, so more scattering can raise them.", "By frequency, in steps of 20 cm⁻¹ from zero, the shares of the heat are 34, 38, 13, 6, 1, 1, 2 and 2%, with 3% above 160. By branch, counted from the lowest at each wavevector, the first 6 carry 21, 29, 20, 9, 1 and 5%, and the other 18 together 15%.", "These are the 8 modes with the largest shares of the heat on this mesh of 1,521 wavevectors, each with its number of equivalent wavevectors, its frequency, speed and lifetime, and their joint share: branch 2 at q = (1/13, 0, 0), ×6, 9 cm⁻¹, 1.7 km/s, 26 ps, 5.1%; branch 3 at q = (1/13, 0, 0), ×6, 14 cm⁻¹, 2.7 km/s, 9.6 ps, 4.6%; branch 3 at q = (1/13, 0, 1/3), ×6, 21 cm⁻¹, 2.5 km/s, 9.5 ps, 3.8%; branch 3 at q = (0, 1/13, 1/3), ×6, 22 cm⁻¹, 2.6 km/s, 6.3 ps, 2.6%; branch 1 at q = (0, 0, 1/3), ×2, 10 cm⁻¹, 1.6 km/s, 24 ps, 1.9%; branch 2 at q = (0, 0, 1/3), ×2, 10 cm⁻¹, 1.6 km/s, 24 ps, 1.9%; branch 1 at q = (1/13, 0, 0), ×6, 7 cm⁻¹, 1.4 km/s, 14 ps, 1.7%; branch 2 at q = (1/13, 0, 1/3), ×6, 13 cm⁻¹, 1.6 km/s, 9.3 ps, 1.6%. The modes nearest Γ also stand for the longer waves that the mesh misses, so their shares, and those of the lowest frequencies, depend on the mesh. The four-phonon rates are sampled at random, so the lifetime and share of a mode that is scattered mostly that way can be far off.", "It would be 33% higher without four-phonon scattering, the same with one isotope of each element, and the same by relaxation times. Tunnelling between modes gives 39% of it, or 0.14 W/(m K), which is left out of the shares of the heat above. Our own correction for the longest sound waves, which phono3py's mesh samples poorly, gives 7% of the conductivity. In grains of 100 nm, whose walls scatter every phonon, it is 0.33 W/(m K), or 94% as much. That includes 0.14 W/(m K) of tunnelling, which was calculated again with the walls' scattering added to the modes' widths. Of the heat in those grains, tunnelling aside, half is carried below 27 cm⁻¹ and nine tenths below 85, and the lowest three branches carry 68%. With tunnelling, the conductivity within such a grain is 0.34 W/(m K) along a, 0.34 along b and 0.32 along c. Tunnelling isn't calculated again for the mean values without four-phonon scattering and with one isotope of each element, but is held at 0.14 W/(m K).", "By the fitted force constants, the lowest optical mode at Γ is 31 cm⁻¹, moving the atoms mostly perpendicular to c, with 100% of its kinetic energy on Au; and the lowest mode of the waves that double the cell, at q = (1/2, 0, 1/2), is 24 cm⁻¹, moving the atoms mostly perpendicular to c, with 86% of its kinetic energy on Au and 11% on As. Under 40 cm⁻¹ the fit can be off by tens of cm⁻¹, and can hide a weak instability. A mode can be low because its atoms are heavy, so these shares needn't show which atom is held most loosely.", "At 600 K its phonons are strongly damped. Heat then also shifts their frequencies, which is left out, and can change the value by a third or more.", "A separate calculation of its harmonic spectrum, by frozen waves, found no imaginary mode at its own wavevectors.", "The remaining notes are on the crystal's structure and ground state.", "In r²SCAN+rVV10, a gap as narrow as this crystal's is often half the real one, or less."]}, "run_times": {"this_property": ["Drawing of randomly displaced supercells: 1 s on 4 vCPUs (AMD EPYC).", "r²SCAN+rVV10 single point, 112 runs: from 20 s (24 atoms, 45 k-points) to 87 s (40 atoms, 4×4×4 k-mesh) on 16 vCPUs (Intel Xeon), summing to 72 min.", "r²SCAN DFPT permittivity and Born charges with their ground state (8 atoms, 200 k-points, 1,350-point k-mesh for the density and further k-points of its own for the field's response): 83 s on 16 vCPUs (Intel Xeon).", "phono3py and FourPhonon, phonon Boltzmann transport with three-phonon scattering and randomly sampled four-phonon processes, after a fit of force constants to given forces (8 atoms, 1,521 three-phonon q-points): 3.1 min on 16 vCPUs (Intel Xeon).", "Together these used 20 vCPU-hours."]}}